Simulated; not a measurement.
{"formula": "NiSeCl", "space_group": "Pmmn", "property": "plasma frequency and Fermi velocity", "method": {"name": "r²SCAN+rVV10", "program": "The DFT code and BoltzTraP2 26.3.1", "known_error": "In our tests on 28 metals, its plasma frequencies missed the measured ones by 13% in the median and were mostly too high, most of all in the magnets Fe and FeSn, at 1.7 and 2.6 times the measured."}, "notes": ["BoltzTraP2 interpolated the bands from 1957 irreducible k-points. The sums over the Fermi surface are at 300 K, without spin–orbit coupling, averaged over magnetic domains. The plasma frequency is Drude's, unscreened. All electrons are taken to have one mean free path λ, which isn't calculated. Correlations that make electrons heavier are left out.", "These are the figures of the magnetic order that is given, and can change much with that order.", "The remaining notes are on the crystal's structure and ground state.", "Without a U, r²SCAN+rVV10 can turn an insulating oxide or halide with moments into a metal.", "r²SCAN+rVV10 can give a metal moments that are too large, or that the real one lacks, and can choose the wrong order."], "structure": {"origin_choice": 2, "cell": {"a": 3.309, "b": 5.08, "c": 6.843}, "sites": [["Ni", "2a", 0.25, 0.25, 0.1359], ["Se", "2b", 0.25, 0.75, 0.104], ["Cl", "2b", 0.25, 0.75, 0.6385]], "relaxed_in": "r²SCAN+rVV10", "starting_structure": "a calculated one, made by putting other elements into a structure from the Materials Project or the Crystallography Open Database and relaxing it with the learned potential PET-OMat"}, "values": {"plasma_frequency_eV": 2.51, "rms_fermi_velocity_1e5_m_per_s": 3.72, "resistivity_times_mean_free_path_1e-16_ohm_m2": 32.7, "lowest_plasma_frequency_eV": 1.44, "highest_plasma_frequency_eV": 3.47, "resistivity_times_mean_free_path_along_best_axis_1e-16_ohm_m2": 22.3, "resistivity_times_mean_free_path_along_worst_axis_1e-16_ohm_m2": 61.0}, "ground_state": {"method": "r²SCAN+rVV10", "program": "dft", "energy_above_hull_meV_per_atom": 117, "magnetic_order": "antiferromagnetic"}, "notes_on_the_results": {"notes": ["The plasma frequency is 3.47 eV along b, 2.18 along a and 1.44 along c, with a root mean square of 2.51. On their own k-mesh, these sums have 0.33 states per eV and atom at the Fermi level.", "The resistivity times λ is 22.3 × 10⁻¹⁶ Ω m² along b, 32.9 along a and 61.0 along c, with a harmonic mean of 32.7."]}, "run_times": {"this_property": ["r²SCAN+rVV10 single point with band energies, 11 runs (12 atoms, 384 k-points, spin-polarised): from 34 s (bands at 340 k-points) to 2.2 min (bands at 489 k-points) on 16 vCPUs, summing to 11 min.", "BoltzTraP2, band interpolation and Boltzmann transport, 4 runs (12 atoms): from 3 s (10 bands, 111 irreducible k-points) to 17 s (12 bands, 1,957 irreducible k-points) on 4 vCPUs (Intel Xeon), summing to 28 s.", "Together these used 2.9 vCPU-hours."]}}